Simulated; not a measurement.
{"formula": "ErCo(CN)6·4H2O", "space_group": "Cmcm", "property": "refractive index and optical absorption", "method": {"name": "r²SCAN+rVV10 by independent particles, moved to HSE06's gap, without excitons, local fields, phonons or spin–orbit coupling", "program": "our DFT code"}, "notes": ["The 4f electrons of Er are held in the core, so every transition from or to them is missing, and the real crystal can absorb light below these onsets.", "The onsets share the error of HSE06's gap. In our tests on eight compounds of Cr, Fe, Co or Ni without moments, HSE06's gap was always wider than the measured one, by 0.5 to 2.3 eV, about as much as it lay above plain r²SCAN's.", "Coordinates of k are in the reciprocal axes of the conventional cell.", "The remaining notes are on the crystal's structure and ground state.", "Er is calculated as trivalent, with its 4f electrons held in the core, so their moment and levels are left out. Its PAW file is pslibrary's, regenerated with an added f projector that was set by agreement with VASP.", "The gap in r²SCAN+rVV10 is usually too narrow, but the 4f levels that are left out, above all Pr's and Tb's, can really lie inside a wide gap, and make the real one narrower still.", "r²SCAN puts the magnetic metals Cr, Fe and Co too low in energy beside many of their compounds, so this crystal's energy above the hull may be too high."], "caution": "Some of these results are doubtful; see the notes after them.", "values": {"refractive_index_at_long_wavelengths": 1.64, "electronic_permittivity": 2.7, "refractive_index_at_589_nm": 1.66, "refractive_index_at_589_nm_by_polarisation": {"along a": 1.67, "along b": 1.66, "along c": 1.66}, "birefringence_at_long_wavelengths": 0.007, "birefringence_at_589_nm": 0.009, "abbe_number": 52, "onset_of_direct_absorption_at_1_per_μm_eV": 6.96, "onset_above_band_gap_eV": 0.19, "onset_of_direct_absorption_at_10_per_μm_eV": 7.65, "direct_absorption_at_589_nm_per_μm": 0, "efficiency_of_an_ideal_solar_cell_0.5_μm_thick_by_direct_absorption_percent": 0.0}, "structure": {"cell": {"a": 7.222, "b": 12.385, "c": 13.321}, "sites": [["Er", "4c", 0, 0.3238, 0.25], ["Co", "4a", 0, 0, 0], ["C", "8f", 0, 0.1368, 0.0571], ["C", "16h", 0.1835, 0.0448, 0.589], ["O", "8f", 0, 0.3446, 0.6013], ["O", "8g", 0.247, 0.7127, 0.25], ["N", "8f", 0, 0.2222, 0.093], ["N", "16h", 0.2, 0.4253, 0.1421], ["H", "8f", 0, 0.3144, 0.5338], ["H", "8f", 0, 0.4223, 0.5939], ["H", "16h", 0.1727, 0.3047, 0.6908]], "relaxed_in": "r²SCAN+rVV10", "starting_structure": "a measured one from the Crystallography Open Database"}, "ground_state": {"method": "r²SCAN+rVV10", "program": "our DFT code", "energy_above_hull_meV_per_atom": 203, "magnetic_order_without_4f_moments": "none"}, "notes_on_the_results": {"notes": ["The shift to HSE06's gap, of 1.98 eV, is probably set by d or f levels. It would then be false for the other transitions, and this spectrum far from the real one.", "Every transition is moved up by 1.98 eV, which makes the least direct gap 6.82 eV, as in HSE06. The band gap in HSE06 is 6.77 eV, and without phonons nothing is absorbed between the two.", "The transition across r²SCAN+rVV10's least direct gap, at the zone-boundary point k = (0.5, 0.5, 0), is forbidden or nearly so: its Kane energy 2|p|²/m is under 0.01 eV. The first transition at that point whose mean Kane energy is 1 eV or more lies 0.90 eV higher.", "The polarisations' onsets lie close together: their spread, from where one reaches 1 per μm to where all do, is 0.01 eV.", "Up to 14 eV, the mean ε₂, smoothed by 0.1 eV, has peaks of 0.14 at 7.1 eV, 3.4 at 7.8 eV and 6.7 at 9.6 eV.", "If this gap lies between the filled and the empty d levels of Co, HSE06 may overstate it, since in pyrite it sets such levels over 1 eV farther apart than GW does (Zhang and Jiang, 2021, Front. Chem. 9, 747972). The onsets would then be too high, and the index too low."], "on_the_method": {"known_error": "In our test on pyrite, in which so large a shift was set by d levels, this method put the edge of absorption over 1 eV too high."}}, "run_times": {"this_property": ["Our DFT code, HSE06 single point with band energies (52 atoms, 12 k-points, bands at 4 k-points): 4.4 min on 16 vCPUs (AMD EPYC).", "Our DFT code, r²SCAN+rVV10 single point with independent-particle optics (52 atoms, 32 k-points, 271 bands, k·p interpolation between the k-points): 56 s on 16 vCPUs (AMD EPYC).", "Our DFT code, r²SCAN+rVV10 single point with independent-particle optics (52 atoms, 32 k-points, 1 k-point for the optics, 110 empty bands): 46 s on 16 vCPUs (AMD EPYC).", "Together these used 98 vCPU-minutes."]}}